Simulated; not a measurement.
{"molecule": "TiCp", "what": "How (cyclopentadienyl)titanium ionises, takes up an electron and breaks into ions, in the gas", "formula": "C5H5Ti", "ligands": {"Cp": "cyclopentadienyl"}, "about": "Each species is calculated as one molecule in vacuum, in its lowest form found. Molecules are chosen to fill series, and some have never been made.", "series": ["The ions of MCp, in the gas", "The ions of TiX, in the gas", "The ions of TiCpHₙ, in the gas", "The ions of TiCpMeₙ, in the gas", "The ions of TiCpFₙ, in the gas", "The ions of TiCpClₙ, in the gas", "The ions of TiCpBrₙ, in the gas", "The ions of TiCp(NH2)ₙ, in the gas", "The ions of TiCp(NMe2)ₙ, in the gas", "The ions of TiCp(OH)ₙ, in the gas", "The ions of TiCp(OMe)ₙ, in the gas", "Ions by the loss of Cp from MCp, in the gas", "Ions by the loss of X from TiX, in the gas", "Ions by the loss of Cp from TiCpHₙ, in the gas", "Ions by the loss of Cp from TiCpMeₙ, in the gas", "Ions by the loss of Cp from TiCpFₙ, in the gas", "Ions by the loss of Cp from TiCpClₙ, in the gas", "Ions by the loss of Cp from TiCpBrₙ, in the gas", "Ions by the loss of Cp from TiCp(NH2)ₙ, in the gas", "Ions by the loss of Cp from TiCp(NMe2)ₙ, in the gas", "Ions by the loss of Cp from TiCp(OH)ₙ, in the gas", "Ions by the loss of Cp from TiCp(OMe)ₙ, in the gas"], "method": {"program": "PySCF 2.15.1, with density fitting. Our own code converges most of its orbitals, by direct minimisation, moves the atoms, and does some of its sums in a faster order.", "structures": "Relaxed in ωB97X-D3(BJ) and def2-TZVP (def2-SVP on C and H past 12 atoms), with core potentials beyond Kr, and with diffuse s and p functions for an anion. Differences of its forces gave the harmonic vibrations. Hirshfeld's charges and spins rest on spherical, spin-restricted Hartree–Fock atoms in their ground configurations, with fractional fillings.", "search": "A neutral's shapes, conformers and spins were searched with the learned potential OrbMol-v2, and then with DFT. Each ion was relaxed in its likely spins, first in def2-SVP, from the neutral's structure, from forms that the potential proposed and, with up to 8 atoms, from stretched and bent ones. It's the lowest form that any start reached, even if its bonds changed. Other isomers weren't searched for, and may lie lower.", "energies": "Differences of single points on those structures, with all electrons and scalar relativity (X2C), in x2c-TZVPPall with diffuse s, p and d functions (on H, x2c-TZVPall with a diffuse s). Each electronic state is the lowest found in ωB97X-D3(BJ), and the other methods start from it. Open shells are unrestricted, and so is a singlet where that was found to lower it. The main method is ωB97M-V, whose VV10 term is added after convergence, and B2GP-PLYP is a double hybrid. Each species has the spin that is lowest in ωB97M-V, unless all three other functionals put another lower. PBE0, and r²SCAN more so, tend to spread a hole or an extra electron too widely, which makes such ions too stable. An anion counts only if it holds its electron, in ωB97M-V and at its own structure, since the energy of one that doesn't depends on the basis.", "CCSD(T)": "On BHandHLYP's determinant of the same state, in x2c-QZVPPall with diffuse s to f functions (on H, x2c-TZVPPall with diffuse s and p). The empty orbitals are cut to the natural ones with fillings over about 10⁻⁴, and MP2 adds the rest. The valence is correlated, with the outer core of groups 1 to 12 and the filled d shell of groups 13 and 14. It isn't extrapolated to a complete basis.", "shared_terms": "Every method's value includes the same spin–orbit shift, from two-component X2C with Boettger's screening, in a split-valence basis, with 30% exact and 70% non-collinear Slater exchange, whose spin part is scaled where a transition metal's spin would otherwise change. In tests that scaling itself lowered a state by up to 0.14 eV (2% of an ionisation energy), and which states had it isn't recorded. The shift can also miss much of a degenerate level's lowering, which matters most in small radicals of heavy metals. Adiabatic values and thresholds are for 0 K, with the same unscaled zero-point energies. Vertical ones have none. An affinity is positive where the anion lies below the neutral.", "neutrals_whose_search_was_refined_in_PBE0-D3(BJ)_in_dft": ["Cp"]}, "checks_against_measurements": ["On 24 measured vertical ionisation energies of transition metals' compounds (d⁰ and d¹⁰ halides and oxides, metallocenes and two carbonyls), ωB97M-V is off by a mean of 0.22 eV (2.3%), which passes the limit of 5% that was set beforehand, as do its trends. It had no case like this one, so this counts as unchecked.", "On 23 measured adiabatic ionisation energies of transition metals' compounds (small oxides, carbonyls, Cp compounds and three monofluorides), ωB97M-V is off by a mean of 0.22 eV (2.9%), which passes the limit of 5% that was set beforehand, as do its trends. It had no case like this one, so this counts as unchecked.", "On 36 measured adiabatic electron affinities of transition metals' compounds (mostly oxides and carbonyls, with only two halides), ωB97M-V is off by a mean of 0.20 eV (9.8%), which passes the limit of 12% that was set beforehand, as do its trends. It had no case like this one, so this counts as unchecked.", "On 14 measured vertical detachment energies (two thirds of them of metal halides' closed-shell anions), ωB97M-V is off by a mean of 0.13 eV (2.7%), but that is too few to judge. It gave no value for 1 more. Its mean signed error is -2.0%, and its largest is 0.22 eV. Its differences between related molecules are 17% off, and 5 of the 5 that are clearly not zero have the right sign. The other methods' mean errors are PBE0-D3(BJ) 11.1% on 14, r²SCAN-D4 15.0% on 14, B2GP-PLYP-D3(BJ) 5.4% on 14, CCSD(T) 1.2% on 14.", "On 16 measured thresholds of dissociative ionisation (of halomethanes, three hydrides and three carbonyls), ωB97M-V is off by a mean of 0.25 eV (2.1%), which passes the limit of 3% that was set beforehand, as do its trends. It had no case like this one, so this counts as unchecked.", "Vertical affinities and the other thresholds have no check of their own."], "check_of_the_search": "120 of these molecules, of up to 25 atoms, were drawn at random and calculated again from other starts, with twice the search. Of 63 main-group ones, 59 kept their ionisation energies and adiabatic affinity within 0.05 eV (about 0.5% of an ionisation energy), and in 1 a value changed by over 0.2 eV or only one search found the ion. Of 57 with a transition metal, 54 kept their ionisation energies and adiabatic affinity within 0.05 eV (about 0.5% of an ionisation energy), and in none a value changed by over 0.2 eV or only one search found the ion.", "check_in_a_second_code": "Psi4 1.11 repeated ωB97M-V's single points for 56 small molecules drawn at random, from its own first guess and with no search for the electronic state. Of 99 adiabatic ionisation energies and affinities, 88 agree within 0.02 eV (about 0.2% of an ionisation energy, or 1% of an affinity), and 9 differ by over 0.1 eV. In 8 of those Psi4's total energies are the higher, as they would be if it stopped in a higher state. The median difference is 0.3 meV. ", "doubts": ["Some of these results are doubtful; see the notes after them."], "ionisation": {"vertical_ionisation_energy": {"eV": {"ωB97M-V": 5.48, "PBE0-D3(BJ)": 5.58, "r²SCAN-D4": 5.6, "B2GP-PLYP-D3(BJ)": 5.58, "CCSD(T)": 5.68}, "agreement": "They agree on its sign, and span 0.20 eV (4% of ωB97M-V's).", "of_which_eV": {"spin–orbit": 0.0}}, "adiabatic_ionisation_energy": {"eV": {"ωB97M-V": 5.41, "PBE0-D3(BJ)": 5.5, "r²SCAN-D4": 5.53, "B2GP-PLYP-D3(BJ)": 5.52, "CCSD(T)": 5.58}, "agreement": "They agree on its sign, and span 0.17 eV (3% of ωB97M-V's).", "of_which_eV": {"zero-point": 0.01, "spin–orbit": 0.0}}, "the_ion's_relaxation_from_the_neutral's_structure_in_ωB97M-V_eV": -0.08, "the_orbital_that_is_emptied_in_ωB97M-V": {"percent_on": {"Ti 4s": 83, "beyond the free atoms' filled and partly filled shells": 10}, "rms_radius_Å": 2.0, "without_that_electron_it_is_a": "triplet"}}, "attachment": {"vertical_electron_affinity": {"eV": {"ωB97M-V": 0.45, "PBE0-D3(BJ)": 0.35, "r²SCAN-D4": 0.42, "B2GP-PLYP-D3(BJ)": 0.33, "CCSD(T)": 0.54}, "agreement": "They agree on its sign, and span 0.21 eV (47% of ωB97M-V's).", "of_which_eV": {"spin–orbit": 0.0}}, "adiabatic_electron_affinity": {"eV": {"ωB97M-V": 0.54, "PBE0-D3(BJ)": 0.33, "r²SCAN-D4": 0.38, "B2GP-PLYP-D3(BJ)": 0.44, "CCSD(T)": 0.59}, "agreement": "They agree on its sign, and span 0.26 eV (48% of ωB97M-V's).", "of_which_eV": {"zero-point": 0.02, "spin–orbit": 0.0}}, "anion's_vertical_detachment_energy": {"eV": {"ωB97M-V": 0.56, "PBE0-D3(BJ)": 0.37, "r²SCAN-D4": 0.43, "B2GP-PLYP-D3(BJ)": 0.45, "CCSD(T)": 0.64}, "agreement": "They agree on its sign, and span 0.27 eV (48% of ωB97M-V's).", "of_which_eV": {"spin–orbit": 0.0}}, "the_ion's_relaxation_from_the_neutral's_structure_in_ωB97M-V_eV": -0.07, "the_extra_electron's_orbital_in_the_relaxed_anion_in_ωB97M-V": {"percent_on": {"Ti 4s": 77, "Ti 3d": 4, "beyond the free atoms' filled and partly filled shells": 18}, "rms_radius_Å": 2.8, "without_that_electron_it_is_a": "quartet"}}, "breaking": {"a_threshold_is": "The least energy that an electron has to bring, for two parts at rest in their lowest forms. An ion can appear later than that, since no barrier or rate of breaking is calculated, and attachment happens only at the molecule's resonances, which aren't calculated either. A negative threshold means that the step gives out energy. To break a bond into neutrals or an ion pair, an electron usually has to excite the molecule first, which can take several eV more than the energy given. Only the breaks that are listed were calculated, and another, such as one within a ligand or the loss of H2 or HX, may need less.", "breaks": [{"parts": [{"species": "Ti", "name": "titanium atom", "spins": {"Ti": "triplet", "Ti⁺": "quartet", "Ti⁻": "quartet"}, "in_ωB97M-V_eV": {"adiabatic ionisation energy": 6.6, "adiabatic electron affinity": 0.06}}, {"species": "Cp", "name": "cyclopentadienyl radical", "spins": {"Cp": "doublet", "Cp⁺": "triplet", "Cp⁻": "singlet"}, "in_ωB97M-V_eV": {"adiabatic ionisation energy": 8.32, "adiabatic electron affinity": 1.78}}], "thresholds": [{"bond dissociation energy at 0 K": "TiCp → Ti + Cp", "eV": {"ωB97M-V": 3.38, "PBE0-D3(BJ)": 3.79, "r²SCAN-D4": 4.07, "B2GP-PLYP-D3(BJ)": 3.5, "CCSD(T)": 3.6}, "agreement": "They agree on its sign, and span 0.69 eV (20% of ωB97M-V's).", "of_which_eV": {"zero-point": -0.14, "spin–orbit": 0.0}}, {"dissociative ionisation": "e⁻ + TiCp → Ti⁺ + Cp + 2 e⁻", "eV": {"ωB97M-V": 9.98, "PBE0-D3(BJ)": 10.2, "r²SCAN-D4": 10.18, "B2GP-PLYP-D3(BJ)": 10.31, "CCSD(T)": 10.68}, "agreement": "They agree on its sign, and span 0.70 eV (7% of ωB97M-V's).", "of_which_eV": {"zero-point": -0.14, "spin–orbit": 0.0}, "dissociation_energy_of_TiCp⁺_into_these_in_ωB97M-V_eV": 4.57}, {"dissociative ionisation": "e⁻ + TiCp → Ti + Cp⁺ + 2 e⁻", "eV": {"ωB97M-V": 11.7, "PBE0-D3(BJ)": 12.03, "r²SCAN-D4": 12.27, "B2GP-PLYP-D3(BJ)": 11.68, "CCSD(T)": 11.99}, "agreement": "They agree on its sign, and span 0.59 eV (5% of ωB97M-V's).", "of_which_eV": {"zero-point": -0.06, "spin–orbit": 0.0}, "dissociation_energy_of_TiCp⁺_into_these_in_ωB97M-V_eV": 6.29}, {"dissociative attachment": "e⁻ + TiCp → Ti⁻ + Cp", "eV": {"ωB97M-V": 3.33, "PBE0-D3(BJ)": 3.4, "r²SCAN-D4": 3.24, "B2GP-PLYP-D3(BJ)": 3.61, "CCSD(T)": 3.7}, "agreement": "They agree on its sign, and span 0.46 eV (14% of ωB97M-V's).", "of_which_eV": {"zero-point": -0.14, "spin–orbit": 0.0}, "dissociation_energy_of_TiCp⁻_into_these_in_ωB97M-V_eV": 3.86}, {"dissociative attachment": "e⁻ + TiCp → Ti + Cp⁻", "eV": {"ωB97M-V": 1.6, "PBE0-D3(BJ)": 2.06, "r²SCAN-D4": 2.38, "B2GP-PLYP-D3(BJ)": 1.66, "CCSD(T)": 1.79}, "agreement": "They agree on its sign, and span 0.78 eV (49% of ωB97M-V's).", "of_which_eV": {"zero-point": -0.14, "spin–orbit": 0.0}, "dissociation_energy_of_TiCp⁻_into_these_in_ωB97M-V_eV": 2.14}, {"ion pair": "e⁻ + TiCp → Ti⁺ + Cp⁻ + e⁻", "eV": {"ωB97M-V": 8.2, "PBE0-D3(BJ)": 8.47, "r²SCAN-D4": 8.5, "B2GP-PLYP-D3(BJ)": 8.48, "CCSD(T)": 8.87}, "agreement": "They agree on its sign, and span 0.67 eV (8% of ωB97M-V's).", "of_which_eV": {"zero-point": -0.14, "spin–orbit": 0.0}}]}], "notes": ["In ωB97M-V the lowest dissociative ionisation here is e⁻ + TiCp → Ti⁺ + Cp + 2 e⁻, at 9.98 eV. It's the lowest in the other methods too.", "In ωB97M-V the lowest dissociative attachment here is e⁻ + TiCp → Ti + Cp⁻, at 1.60 eV. It's the lowest in the other methods too."]}, "structures": [{"species": "TiCp", "spin": "quartet", "⟨S²⟩_in_ωB97M-V": 3.75, "spins_relaxed": ["doublet", "quartet"], "electronic_energies_of_other_low_spins_over_this_one_eV": {"doublet": {"ωB97M-V": 0.08, "PBE0-D3(BJ)": 0.26, "r²SCAN-D4": 0.34, "B2GP-PLYP-D3(BJ)": 0.19, "note": "This is a mixture of spins (⟨S²⟩ is 1.62 in ωB97M-V), so the pure doublet's gap may differ much."}}, "starts_relaxed": {"by the learned potential": 30, "by DFT": 2}, "in_ωB97X-D3(BJ)": {"parts": [{"part": "Ti", "count": 1, "Hirshfeld_charge_e": 0.13, "Hirshfeld_spin": 2.8}, {"part": "Cp", "count": 1, "distances_Å": {"Ti–C": [2.346, 2.35, 2.384, 2.39, 2.412]}, "Hirshfeld_charge_e": -0.13, "Hirshfeld_spin": 0.2}], "zero_point_energy_eV": 2.278, "atoms_Å": "Ti 0.000 0.000 0.000; C 0.034 1.718 -1.598; C -0.845 2.153 -0.577; C -0.091 2.334 0.603; C 1.254 2.010 0.319; C 1.336 1.628 -1.042; H -0.235 1.511 -2.624; H -1.908 2.320 -0.681; H -0.478 2.648 1.562; H 2.076 2.045 1.020; H 2.235 1.340 -1.567"}}, {"species": "TiCp⁺", "spin": "triplet", "⟨S²⟩_in_ωB97M-V": 2.01, "spins_relaxed": ["singlet", "triplet", "quintet"], "electronic_energies_of_other_low_spins_over_this_one_eV": {"singlet": {"ωB97M-V": 0.38, "PBE0-D3(BJ)": 0.39, "r²SCAN-D4": 0.44, "B2GP-PLYP-D3(BJ)": 0.42, "note": "This is a mixture of spins (⟨S²⟩ is 0.97 in ωB97M-V), so the pure singlet's gap may differ much. It's probably about twice as large."}}, "starts_relaxed": {"by the learned potential": 22, "by DFT": 4}, "in_ωB97X-D3(BJ)": {"parts": [{"part": "Ti", "count": 1, "Hirshfeld_charge_e": 0.84, "Hirshfeld_spin": 1.87}, {"part": "Cp", "count": 1, "distances_Å": {"Ti–C": [2.259, 2.279, 2.284, 2.317, 2.321]}, "Hirshfeld_charge_e": 0.16, "Hirshfeld_spin": 0.12}], "zero_point_energy_eV": 2.29, "atoms_Å": "Ti 0.000 0.000 0.000; C 0.001 1.625 -1.606; C -0.881 2.065 -0.588; C -0.133 2.234 0.600; C 1.217 1.899 0.324; C 1.303 1.522 -1.044; H -0.267 1.429 -2.635; H -1.941 2.245 -0.700; H -0.523 2.566 1.553; H 2.040 1.953 1.023; H 2.205 1.249 -1.574"}}, {"species": "TiCp⁻", "spin": "triplet", "⟨S²⟩_in_ωB97M-V": 2.01, "spins_relaxed": ["singlet", "triplet", "quintet"], "electronic_energies_of_other_low_spins_over_this_one_eV": {"quintet": {"ωB97M-V": 0.36, "PBE0-D3(BJ)": -0.04, "r²SCAN-D4": -0.15, "B2GP-PLYP-D3(BJ)": 0.31}, "singlet": {"ωB97M-V": 0.38, "PBE0-D3(BJ)": 0.33, "r²SCAN-D4": 0.31, "B2GP-PLYP-D3(BJ)": 0.46, "note": "This is a mixture of spins (⟨S²⟩ is 0.95 in ωB97M-V), so the pure singlet's gap may differ much. It's probably about twice as large."}}, "starts_relaxed": {"by the learned potential": 32, "by DFT": 5}, "in_ωB97X-D3(BJ)": {"parts": [{"part": "Ti", "count": 1, "Hirshfeld_charge_e": -0.53, "Hirshfeld_spin": 1.92}, {"part": "Cp", "count": 1, "distances_Å": {"Ti–C": [2.424, 2.447, 2.452, 2.49, 2.493]}, "Hirshfeld_charge_e": -0.47, "Hirshfeld_spin": 0.08}], "zero_point_energy_eV": 2.254, "atoms_Å": "Ti 0.000 0.000 0.000; C 0.028 1.819 -1.644; C -0.852 2.257 -0.630; C -0.106 2.425 0.553; C 1.238 2.092 0.277; C 1.323 1.716 -1.085; H -0.245 1.586 -2.664; H -1.918 2.398 -0.733; H -0.501 2.721 1.515; H 2.055 2.106 0.985; H 2.218 1.402 -1.603"}}], "notes_on_the_results": {"doubts": ["ωB97M-V is 0.70 eV from CCSD(T) for e⁻ + TiCp → Ti⁺ + Cp + 2 e⁻ (and over 0.35 eV for 2 more thresholds), so the main value is unsure.", "The doublet of TiCp lies too close to its quartet to be sure of its spin.", "The methods disagree on the spin of TiCp⁻: the quintet is lower in PBE0-D3(BJ) and r²SCAN-D4, by up to 0.15 eV. The relaxed TiCp⁻ is taken as the triplet in every method.", "In r²SCAN-D4, TiCp⁻ slid away from the electronic state that it started in.", "The methods disagree on the spin of Ti: the quintet is lower in r²SCAN-D4, by up to 0.37 eV. The relaxed Ti is taken as the triplet in every method.", "In PBE0-D3(BJ) and r²SCAN-D4, TiCp⁻ at the neutral's structure slid away from the electronic state that it started in."]}, "run_times": ["search over shapes, conformers and spins, with the learned potential OrbMol-v2 (11 atoms): 21 s on 4 vCPUs (Intel Xeon).", "ωB97X-D3(BJ) relaxations of a neutral species, with its vibrations, and its single points in four functionals and with spin–orbit coupling, and its ions at that structure, its Hartree–Fock orbitals and its dipole in small fields, in PySCF (11 atoms): 1,520 s on 8 vCPUs (AMD EPYC).", "CCSD(T) in a quadruple-zeta basis, in PySCF, 6 runs (11 atoms): 770 to 1,972 s each on 16 vCPUs (AMD EPYC).", "search over the ions' shapes, conformers and spins, with the learned potential OrbMol-v2, 2 runs (10 to 11 atoms): 28 to 37 s each on 4 vCPUs (AMD EPYC).", "ωB97X-D3(BJ) relaxations of a cation, with its vibrations, and its single points in four functionals and with spin–orbit coupling, in PySCF (11 atoms): 994 s on 8 vCPUs (AMD EPYC).", "ωB97X-D3(BJ) relaxations of an anion, with its vibrations, and its single points in four functionals and with spin–orbit coupling, in PySCF (11 atoms): 2,276 s on 8 vCPUs (Intel Xeon).", "ωB97X-D3(BJ) relaxations of a neutral species, with its vibrations, and its single points in four functionals and with spin–orbit coupling, and its ions at that structure, its Hartree–Fock orbitals and its dipole in small fields, in PySCF, 2 runs (1 to 10 atoms): 88 to 519 s each on 4 vCPUs (AMD EPYC).", "CCSD(T) in a quadruple-zeta basis, in PySCF, 3 runs (1 atoms): 13 to 30 s each on 4 vCPUs (AMD EPYC).", "ωB97X-D3(BJ) relaxations of a cation, with its vibrations, and its single points in four functionals and with spin–orbit coupling, in PySCF, 2 runs (1 to 10 atoms): 30 to 537 s each on 4 vCPUs (AMD EPYC).", "ωB97X-D3(BJ) relaxations of an anion, with its vibrations, and its single points in four functionals and with spin–orbit coupling, in PySCF, 2 runs (1 to 10 atoms): 57 to 441 s each on 4 vCPUs (AMD EPYC).", "CCSD(T) in a quadruple-zeta basis, in PySCF, 3 runs (10 atoms): 145 to 487 s each on 8 vCPUs (AMD EPYC, Intel Xeon)."]}